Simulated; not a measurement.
{"formula": "Ag5SbS4", "space_group": "Cmc2_1", "property": "point defect", "of": {"defect": "Sb on S's site", "site": ["S", "4a", 0, 0.4843, 0.9713]}, "method": {"name": "r²SCAN supercell at one k-point, searched from several starting structures in PBEsol, corrected for its size, and set against HSE06's band edges", "program": "VASP 6.6.1, with our DFT code for the band edges and the permittivity, and pydefect 0.10.1 for the correction"}, "notes": ["The remaining notes are on the crystal's structure and ground state.", "r²SCAN puts Cu's and Ag's filled d levels too high, so such a compound's gap is typically 0.6 to 1.1 eV too narrow, and can close."], "caution": "Some of these results are doubtful; see the notes after them.", "values": {"host_band_gap_eV": 1.56, "stable_charges": [1, 0, -1], "transition_levels": [{"charges": "+1/0", "above_valence_band_eV": 0.19, "below_conduction_band_eV": 1.37}, {"charges": "0/-1", "above_valence_band_eV": 0.4, "below_conduction_band_eV": 1.16}], "formation_energy_with_fermi_level_at_valence_band_top_eV": {"+1": 1.57, "0": 1.76, "-1": 2.16}, "formation_energy_with_fermi_level_in_mid_gap_eV": 1.38, "growth_for_these_energies": {"favours_the_defect": "most", "chemical_potentials_from_elements_at_0_K_eV": {"Sb": -0.4, "S": -0.38}, "in_equilibrium_with": ["the phases into which the crystal would decompose, in its place", "elemental Ag", "solid Ag₂S from the Materials Project", "solid Ag₃SbS₃ from the Materials Project"]}, "opposite_growth": {"chemical_potentials_from_elements_at_0_K_eV": {"Sb": -0.91, "S": -0.04}, "in_equilibrium_with": ["the phases into which the crystal would decompose, in its place", "solid Ag₂S from the Materials Project", "solid Ag₃SbS₃ from the Materials Project", "solid AgS₂ (structure by analogy)"], "adds_to_formation_energy_eV": 0.85}, "unpaired_electrons": {"+1": 0, "0": 1, "-1": 0}}, "structure": {"cell": {"a": 7.79, "b": 12.387, "c": 8.811}, "sites": [["Ag", "4a", 0, 0.1426, 0], ["Ag", "8b", 0.1927, 0.0592, 0.3485], ["Ag", "8b", 0.1845, 0.3776, 0.161], ["Sb", "4a", 0, 0.3267, 0.5645], ["S", "4a", 0, 0.0254, 0.6522], ["S", "4a", 0, 0.4843, 0.9713], ["S", "8b", 0.2318, 0.2659, 0.3974]], "relaxed_in": "r²SCAN", "starting_structure": "a measured one from the Crystallography Open Database"}, "ground_state": {"method": "r²SCAN", "program": "our DFT code", "energy_above_hull_meV_per_atom": 8, "magnetic_order": "none"}, "notes_on_the_results": {"notes": ["Charges from +1 to −1 were calculated, in a supercell of 60 atoms whose images lie 11.5 Å apart. There, at one mean-value k-point, away from Γ, VASP relaxed twelve defect structures with PBEsol, and then, with r²SCAN, the best at each charge that the defect held. A relaxation stops, often at its first step in the second functional, once it is predicted to gain under 4 meV more in the first or 8 meV in the second, and that gain is counted. One that runs out of steps may have up to 50 meV left. The size correction (after Kumagai and Oba) uses a static permittivity taken as 15.2 to 19.0 by axis. In our DFT code's perturbation theory with r²SCAN a polar vibration is too near zero in frequency to fix the permittivity, and that vibration is taken as real and very soft. Of three sites it is on the one that is lowest at a charge of −1, by 0.12 and 0.32 eV in PBEsol. Its other charges were started only there, and on another site its levels may differ.", "Aligned by the mean electrostatic potential, HSE06's valence-band top lies 0.45 eV below r²SCAN's, and its conduction-band bottom 0.11 eV above r²SCAN's, whose gap is 1.00 eV with the supercell's settings. These values leave out spin–orbit coupling, which narrows the ground state's gap by 0.03 eV. Unless it is said below, a deep level stays put while those edges move, so its depth changes by that edge's shift.", "At a charge of +1 and 0 the hole has a wide orbital made of the band's own states, so that hole's energy is counted from the valence-band top, and moves with it from r²SCAN to HSE06.", "At a charge of −1, it has 6 Ag at 2.72 to 3.27 Å and 1 Sb at 2.78 Å, where S had 1 Sb at 2.48 Å and 4 Ag at 2.57 to 2.68 Å. At a charge of 0, with one unpaired electron, it has 6 Ag at 2.70 to 3.24 Å and 1 Sb at 2.85 Å, where S had 1 Sb at 2.48 Å and 4 Ag at 2.57 to 2.68 Å. At a charge of +1, it has 6 Ag at 2.69 to 3.26 Å and 1 Sb at 2.82 Å, where S had 1 Sb at 2.48 Å and 4 Ag at 2.57 to 2.68 Å.", "These energies put the crystal 8 meV per atom above its competing phases of other formulas, which is within the functional's error, so it is taken as level with them, which narrows the chemical potentials' range or fixes them.", "The following capture's numbers are only for information, and aren't settled, since a carrier has a wide orbital, which so small a cell confines. At a charge of 0 the defect can capture an electron from the conduction-band bottom, which frees 1.16 eV. The atoms then move, by 3.1 amu^½ Å in mass-weighted distance, and give 0.16 eV to phonons, so the emission peaks at 1.00 eV. Of that relaxation, 0.08 eV is the correction for the cell's size, mostly for the ions' polarisation beyond it. The motion and its forces are only those within the cell. By the forces that set off that motion, the phonons' mean energy is 21 meV, and so the Huang–Rhys factor is 7.7. That makes the band 0.14 eV wide at half its height in the cold, and 0.22 eV at 300 K. The two states' parabolas cross 1.5 eV up, which is the classical barrier to capture without light. Any error in HSE06's gap passes into these energies.", "The charge 0 is stable by only 0.11 eV, which is within this method's error, so it may not be stable at all. Only the nearest neighbours are listed, so longer bonds may be left out."], "on_the_method": {"known_error": "This sort of defect wasn't checked systematically, but donors' levels deeper than 0.1 eV were 0.4 eV from measured ones on average, and anion vacancies' 0.6 eV; formation energies were 0.5 eV off for Schottky and Frenkel pairs, nearly all in halides, and a like calculation of neutral oxygen vacancies was 0.8 eV off."}}, "run_times": {"this_property": ["Our DFT code, r²SCAN single point (20 atoms, 36 k-points): 21 s on 4 vCPUs (AMD EPYC).", "Our DFT code, HSE06 single point with band energies (20 atoms, 45 k-points, bands at 1 k-point): 5.5 min on 16 vCPUs (AMD EPYC).", "Our DFT code, r²SCAN single point with band energies (20 atoms, 48 k-points, bands at 4 k-points): 32 s on 4 vCPUs (AMD EPYC).", "Our DFT code, r²SCAN DFPT Γ-point phonons, permittivity and Born charges with their ground state (20 atoms, 60 k-points, further k-points of its own for the field's response): 5.0 min on 16 vCPUs (AMD EPYC).", "Our DFT code, r²SCAN DFPT Γ-point phonons with their ground state (20 atoms, 240 k-points): 7.7 min on 16 vCPUs (AMD EPYC).", "pydefect, finite-size charge corrections, 14 runs: 2 s each on 4 vCPUs, summing to 28 s.", "Its runs, timed or not, include those on the perfect crystal, and any on an element, but not those behind its hull of competing phases."]}}